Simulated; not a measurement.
{"material": "R-3m MoB₂(10-14) on P6₃/mmc Os(10-10)", "family": "joints between two conductors", "design": {"substrate": "Os", "film": "MoB2", "fit": 1}, "method": "One abrupt interface between two stoichiometric slabs in vacuum, at 0 K, with the film strained to the substrate. Indices are on the axes of each space group's standard setting. Each crystal was relaxed beforehand in r²SCAN+rVV10 in VASP. The learned potential PET-MAD ranked its faces and endings, and with D3 chose the arrangement, and but for magnetic metals and some other magnets set the film's thinning and inner displacements and each slab's far face, which DFT holds as they are. r²SCAN+rVV10 in our DFT code (PAW, 480 eV, dipole correction) relaxed up to 6 Å on each side of the interface, and the same atoms of each slab alone, for up to three pairs of endings. The values are those of the pair with the highest work of separation less the cost of its two cuts, which is the potential's less what the bare slabs gain in DFT.", "check_against_measurements": {"summary": "The works were compared with published values for 30 pairs. The 6 pairs of solid elements, whose values rest on estimated surface energies, were 0.27 J/m² off (root mean square), but the 24 of a metal on a carbide, nitride or boride, mostly measured as liquid drops and then raised by 28% (the median by which the solid metals' calculated surface energies exceed their liquids' measured surface tensions), were 1.3 J/m² too high on average, and their differences hardly beat predicting none (1.15 against 1.26 J/m²). The work functions of 41 faces, nearly all of elements, were 0.31 eV off, and 0.11 eV too low on average. Works between other compounds, and the distance, are unchecked. About a fifth of the library was added after this comparison: most of its magnets, ordered alloys and semimetals, every crystal of over 24 atoms, and those with Pr, Nd or a noble gas.", "properties": {"work of separation": {"bar": "missed, with an error in a change of 1.18 J/m², against a bar of 0.45 and 1.44 for predicting no change", "least_change_taken_as_resolved": "1.45 J/m²"}, "contact potential": {"bar": "missed, with an error in a change of 0.41 eV, against a bar of 0.30 and 0.82 for predicting no change", "least_change_taken_as_resolved": "0.45 eV"}}}, "warnings": ["Nothing tests how far the two crystals would react in time, or whether this interface could be grown. Other faces, endings or oxygen contents can give very different values."], "substrate": {"formula": "Os", "space_group": "P6_3/mmc", "lattice_lengths_A": [2.728, 2.728, 4.315], "face": "(10-10)", "cells_in_the_ending": 1, "outer_planes_before_relaxing": "Os, Os at 0.8 Å, Os at 2.4 Å", "bare_work_function_eV": 5.2}, "film": {"formula": "MoB2", "space_group": "R-3m", "lattice_lengths_A": [3.009, 3.009, 20.905], "face": "(10-14)", "cells_in_the_ending": 1, "outer_planes_before_relaxing": "MoB₂, MoB₂ at 1.0 Å, MoB₂ at 2.4 Å", "on_the_relaxed_bare_face": "each element's outermost atom lies at a depth of 0.0 Å for B and 0.1 Å for Mo", "note": "The lattice lengths are the unstrained crystal's, and the bare levels the strained film's.", "bare_work_function_eV": 4.82}, "fit": "3 cells of MoB₂(10-14) on 6 of Os(10-10), with [3-2-1-1] along [1-210], in 70.6 Å² and 150 atoms; the film is strained by +3.8% and −3.2% in the plane and −0.1% along its normal", "values": {"work_of_separation_J_per_m2": 4.8, "shortest_distance_across_A": 2.18, "contact_potential_eV": -0.38}, "standard_errors": {}, "definitions": {"work_of_separation_J_per_m2": "The energy to part the interface into two relaxed slabs, with the film still strained.", "shortest_distance_across_A": "The shortest distance between an atom of the substrate and one of the film.", "contact_potential_eV": "The film's work function less the substrate's, on the bare faces that join."}, "search": ["the learned potential PET-MAD, with D3's dispersion, relaxed 32 placings, and has a work of separation of 4.61 J/m² for this one", "Os ends, before relaxing and in one cell of its face, in Os, Os at 0.8 Å, Os at 2.4 Å", "MoB₂ ends, before relaxing and in one cell of its face, in MoB₂, MoB₂ at 1.0 Å, MoB₂ at 2.4 Å"], "other_endings": [], "bonding": "shortest distance across 2.18 Å (B–Os, the film's atom first); contacts within 1.17 times their covalent radii and 0.7 Å of both atoms' shortest: B–Os 17.0 per nm² at 2.18–2.58 Å, Mo–Os 18.4 per nm² at 2.44–3.27 Å", "structure": {"cell_A": [[-8.185, 0.0, 0.0], [-2.728, -8.63, 0.0], [0.0, 0.0, 35.84]], "symbols": "Os Os Os Os Os Os Os Os Os Os Os Os Os Os Os Os Os Os Os Os Os Os Os Os Os Os Os Os Os Os Os Os Os Os Os Os Os Os Os Os Os Os Os Os Os Os Os Os Os Os Os Os Os Os Os Os Os Os Os Os B Mo B B Mo B B Mo B B Mo B B Mo B B Mo B B Mo B B Mo B B Mo B B Mo B B Mo B B Mo B B Mo B B Mo B B Mo B B Mo B B Mo B B Mo B B Mo B B Mo B B Mo B B Mo B B Mo B B Mo B B Mo B B Mo B B Mo B B Mo B B Mo B B Mo B", "substrate_atoms": 60, "positions_from_the_learned_potential_A": [[-5.45, -1.08, 6.96], [-6.82, -3.24, 7.62], [-6.82, -1.08, 9.18], [-8.18, -3.24, 9.97], [-5.46, -1.08, 11.57], [-6.82, -3.23, 12.33], [-6.82, -1.08, 13.95], [-8.18, -3.23, 14.7], [-5.48, -1.08, 16.3], [-6.8, -3.27, 17.13], [-2.72, -1.08, 6.96], [-4.09, -3.24, 7.62], [-4.09, -1.08, 9.18], [-5.46, -3.24, 9.97], [-2.73, -1.08, 11.57], [-4.09, -3.24, 12.36], [-4.1, -1.08, 13.96], [-5.48, -3.25, 14.69], [-2.74, -1.07, 16.33], [-4.13, -3.31, 16.91], [-5.45, -5.39, 6.96], [-6.82, -7.55, 7.62], [-6.82, -5.39, 9.18], [-8.18, -7.55, 9.97], [-5.46, -5.39, 11.57], [-6.83, -7.56, 12.34], [-6.84, -5.4, 13.93], [-8.18, -7.55, 14.72], [-5.5, -5.43, 16.31], [-6.9, -7.58, 17.23], [-8.18, -1.08, 6.96], [-1.36, -3.24, 7.62], [-1.36, -1.08, 9.18], [-2.73, -3.24, 9.97], [-8.19, -1.08, 11.57], [-1.36, -3.23, 12.34], [-1.36, -1.07, 13.97], [-2.71, -3.23, 14.69], [-8.17, -1.08, 16.28], [-1.31, -3.24, 17.07], [-2.72, -5.39, 6.96], [-4.09, -7.55, 7.62], [-4.09, -5.39, 9.18], [-5.46, -7.55, 9.97], [-2.73, -5.39, 11.57], [-4.1, -7.55, 12.36], [-4.1, -5.4, 13.94], [-5.49, -7.55, 14.71], [-2.69, -5.36, 16.24], [-4.05, -7.46, 16.89], [-8.18, -5.39, 6.96], [-9.55, -7.55, 7.62], [-9.55, -5.39, 9.18], [-2.73, -7.55, 9.97], [-8.19, -5.39, 11.57], [-9.54, -7.55, 12.34], [-9.52, -5.39, 13.92], [-2.7, -7.54, 14.68], [-8.17, -5.39, 16.27], [-9.57, -7.51, 17.09], [-8.97, -3.44, 28.71], [-3.75, -7.12, 28.79], [-4.89, -5.06, 28.88], [-5.81, -6.32, 28.31], [-7.85, -7.14, 27.93], [-9.04, -5.02, 28.05], [-2.16, -4.5, 26.66], [-4.29, -5.3, 26.6], [-6.44, -6.06, 26.57], [-7.22, -7.38, 25.76], [-8.48, -5.26, 25.67], [-2.43, -6.03, 25.61], [-3.7, -5.53, 24.35], [-5.85, -6.3, 24.28], [-7.1, -4.19, 24.23], [-7.88, -5.5, 23.41], [-10.04, -6.27, 23.34], [-3.99, -7.05, 23.29], [-5.25, -6.54, 22.04], [-6.5, -4.43, 21.95], [-8.65, -5.21, 21.84], [-9.43, -6.51, 21.01], [-3.39, -7.27, 21.04], [-5.54, -8.04, 21.05], [-5.87, -4.71, 19.7], [-8.01, -5.45, 19.55], [-9.24, -3.36, 19.45], [-1.87, -4.67, 18.64], [-4.9, -8.47, 18.96], [-6.07, -6.19, 18.69], [-9.88, -6.32, 28.71], [-1.93, -1.36, 28.79], [-5.8, -7.93, 28.88], [-4.0, -0.56, 28.31], [-6.03, -1.38, 27.93], [-9.95, -7.9, 28.05], [-3.07, -7.38, 26.66], [-5.2, -8.18, 26.6], [-4.62, -0.31, 26.57], [-5.4, -1.63, 25.76], [-9.39, -8.14, 25.67], [-0.61, -0.28, 25.61], [-4.61, -8.41, 24.35], [-4.03, -0.55, 24.28], [-8.01, -7.06, 24.23], [-8.79, -8.37, 23.42], [-8.22, -0.51, 23.36], [-2.17, -1.3, 23.31], [-3.44, -0.78, 22.08], [-7.42, -7.29, 21.95], [-9.56, -8.06, 21.87], [-7.61, -0.76, 21.11], [-1.56, -1.54, 21.11], [-3.74, -2.3, 21.07], [-6.78, -7.57, 19.69], [-8.92, -8.33, 19.64], [-10.14, -6.23, 19.4], [-2.81, -7.59, 18.74], [-3.09, -2.44, 18.97], [-4.3, -0.51, 18.79], [-8.06, -0.56, 28.71], [-2.84, -4.24, 28.79], [-3.98, -2.18, 28.88], [-4.9, -3.44, 28.31], [-6.94, -4.26, 27.93], [-8.13, -2.15, 28.05], [-1.25, -1.62, 26.66], [-3.38, -2.42, 26.6], [-5.53, -3.19, 26.57], [-6.31, -4.5, 25.76], [-7.57, -2.39, 25.67], [-1.52, -3.15, 25.61], [-2.79, -2.66, 24.35], [-4.94, -3.43, 24.28], [-6.19, -1.31, 24.23], [-6.97, -2.63, 23.44], [-9.13, -3.41, 23.36], [-3.08, -4.18, 23.29], [-4.34, -3.68, 22.05], [-5.59, -1.55, 21.99], [-7.75, -2.33, 21.91], [-8.51, -3.66, 21.06], [-2.48, -4.4, 21.02], [-4.62, -5.2, 20.98], [-5.01, -1.78, 19.76], [-7.11, -2.57, 19.71], [-8.3, -0.54, 19.52], [-0.89, -1.79, 18.67], [-4.0, -5.42, 18.74], [-5.24, -3.31, 18.78]], "relaxed_positions_A": [[-5.45, -1.08, 6.96], [-6.82, -3.24, 7.62], [-6.82, -1.08, 9.18], [-8.18, -3.24, 9.97], [-5.46, -1.08, 11.57], [-6.82, -3.23, 12.35], [-6.82, -1.08, 13.96], [-8.18, -3.24, 14.72], [-5.49, -1.08, 16.3], [-6.79, -3.25, 17.1], [-2.72, -1.08, 6.96], [-4.09, -3.24, 7.62], [-4.09, -1.08, 9.18], [-5.46, -3.24, 9.97], [-2.73, -1.08, 11.57], [-4.09, -3.23, 12.37], [-4.1, -1.08, 13.97], [-5.49, -3.26, 14.71], [-2.73, -1.08, 16.32], [-4.13, -3.33, 16.91], [-5.45, -5.39, 6.96], [-6.82, -7.55, 7.62], [-6.82, -5.39, 9.18], [-8.18, -7.55, 9.97], [-5.46, -5.39, 11.57], [-6.82, -7.56, 12.35], [-6.84, -5.4, 13.92], [-8.18, -7.54, 14.73], [-5.5, -5.43, 16.29], [-6.87, -7.59, 17.15], [-8.18, -1.08, 6.96], [-1.36, -3.24, 7.62], [-1.36, -1.08, 9.18], [-2.73, -3.24, 9.97], [-8.19, -1.08, 11.57], [-1.36, -3.22, 12.35], [-1.35, -1.07, 13.96], [-2.7, -3.23, 14.72], [-8.16, -1.08, 16.28], [-1.3, -3.22, 17.09], [-2.72, -5.39, 6.96], [-4.09, -7.55, 7.62], [-4.09, -5.39, 9.18], [-5.46, -7.55, 9.97], [-2.73, -5.39, 11.57], [-4.09, -7.55, 12.37], [-4.09, -5.4, 13.94], [-5.49, -7.55, 14.73], [-2.69, -5.37, 16.26], [-4.05, -7.45, 16.9], [-8.18, -5.39, 6.96], [-9.55, -7.55, 7.62], [-9.55, -5.39, 9.18], [-2.73, -7.55, 9.97], [-8.19, -5.39, 11.57], [-9.55, -7.56, 12.36], [-9.52, -5.39, 13.93], [-2.69, -7.54, 14.71], [-8.16, -5.4, 16.3], [-9.55, -7.51, 17.11], [-9.02, -3.42, 28.74], [-3.8, -7.1, 28.82], [-4.94, -5.04, 28.91], [-5.87, -6.3, 28.34], [-7.9, -7.12, 27.96], [-9.09, -5.01, 28.07], [-2.21, -4.48, 26.69], [-4.34, -5.28, 26.63], [-6.49, -6.05, 26.6], [-7.27, -7.36, 25.79], [-8.53, -5.24, 25.7], [-2.48, -6.01, 25.63], [-3.75, -5.52, 24.38], [-5.9, -6.28, 24.31], [-7.15, -4.17, 24.25], [-7.94, -5.48, 23.44], [-10.1, -6.24, 23.36], [-4.06, -7.02, 23.31], [-5.29, -6.53, 22.06], [-6.56, -4.41, 21.95], [-8.7, -5.19, 21.86], [-9.49, -6.5, 21.05], [-3.45, -7.27, 21.07], [-5.61, -8.02, 21.06], [-5.92, -4.69, 19.7], [-8.09, -5.44, 19.57], [-9.34, -3.35, 19.46], [-1.91, -4.71, 18.58], [-4.97, -8.44, 18.96], [-6.15, -6.17, 18.68], [-9.93, -6.3, 28.74], [-1.98, -1.35, 28.82], [-5.85, -7.92, 28.91], [-4.05, -0.55, 28.34], [-6.08, -1.37, 27.96], [-10.0, -7.88, 28.07], [-3.12, -7.36, 26.69], [-5.25, -8.16, 26.63], [-4.67, -0.29, 26.6], [-5.45, -1.61, 25.79], [-9.44, -8.12, 25.7], [-0.66, -0.26, 25.63], [-4.66, -8.39, 24.38], [-4.08, -0.53, 24.31], [-8.06, -7.05, 24.25], [-8.85, -8.36, 23.46], [-8.28, -0.5, 23.38], [-2.24, -1.27, 23.33], [-3.47, -0.79, 22.09], [-7.48, -7.26, 21.98], [-9.62, -8.05, 21.91], [-7.68, -0.75, 21.14], [-1.62, -1.55, 21.13], [-3.81, -2.27, 21.07], [-6.84, -7.55, 19.71], [-9.02, -8.31, 19.7], [-10.21, -6.24, 19.44], [-2.85, -7.59, 18.74], [-3.17, -2.37, 18.94], [-4.38, -0.45, 18.81], [-8.11, -0.55, 28.74], [-2.89, -4.22, 28.82], [-4.03, -2.16, 28.91], [-4.96, -3.42, 28.34], [-6.99, -4.24, 27.96], [-8.18, -2.13, 28.07], [-1.3, -1.61, 26.69], [-3.43, -2.41, 26.63], [-5.58, -3.17, 26.6], [-6.36, -4.48, 25.79], [-7.62, -2.37, 25.7], [-1.57, -3.14, 25.63], [-2.84, -2.64, 24.38], [-4.99, -3.41, 24.31], [-6.24, -1.29, 24.25], [-7.03, -2.62, 23.47], [-9.19, -3.39, 23.37], [-3.15, -4.15, 23.3], [-4.39, -3.67, 22.05], [-5.66, -1.53, 22.01], [-7.79, -2.33, 21.93], [-8.58, -3.64, 21.06], [-2.55, -4.4, 21.04], [-4.68, -5.17, 20.99], [-5.06, -1.76, 19.78], [-7.17, -2.54, 19.71], [-8.37, -0.53, 19.55], [-0.96, -1.77, 18.68], [-4.07, -5.42, 18.74], [-5.3, -3.28, 18.78]], "largest_force_eV_per_A": 0.021}, "run_times": ["structure search with the learned potential PET-MAD and D3 (150 atoms): 226 s on 16 vCPUs (AMD EPYC).", "r²SCAN+rVV10 relaxation of a slab in our DFT code, 3 runs (60 to 150 atoms): 34 to 285 s each on 16 vCPUs (AMD EPYC, Intel Xeon).", "r²SCAN+rVV10 single point of a slab in our DFT code, 3 runs (60 to 150 atoms): 43 to 198 s each on 16 vCPUs (AMD EPYC)."]}